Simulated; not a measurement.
{"material": "Rh(001) on Sn-ended CaSnO₃(010) (orthorhombic perovskite structure)", "family": "metal films on oxides and halides", "design": {"metal": "Rh(001)", "substrate": "CaSnO3(010):Sn"}, "interface": "Rh(001) on Sn-ended CaSnO₃(010) (orthorhombic perovskite structure)", "metal_structure": "fcc", "model": "A clean film on a clean face, at 0 K. It is strained to a common cell with at least six of its atoms to a layer, and never to a smaller one or a multiple of that, even where the two lattices match, so it usually meets the face at many different sites. The work of adhesion is the work to part them, or twice the metal's surface energy if that is less. The contact angle follows from it by the Young–Dupré equation.", "method": "r²SCAN+rVV10 with PAW at 450 eV, in the DFT code. The learned potential PET-MAD searched for the face's reconstruction and the film's placing, and DFT relaxed the lowest that it found, with the ceramic's lower half held and the film's outer layers rigid. There is no dipole correction. Each material's crystal and surface energy, and an insulator's band edges, were calculated once beforehand, and aren't among this design's timed runs.", "check_against_measurements": {"summary": "The work of adhesion was compared with published wetting, mostly read at second hand (Harding 1970, Ogino 1973, Li 1992, Gladkikh 2015, and others). Nearly all is of liquid drops, whose works were divided by 0.78, the median ratio of the liquids' measured tensions to the calculated surface energies. On 46 pairs, changes were 0.73 J/m² off, against 0.84 for predicting none, but changes of substrate alone were no better than predicting none, and Fe, Co and Ni on silica came out about 1 J/m² too low. So the least change is supported only for a change of metal. A single contact angle, fitted to all pairs, does better, at 0.60. Pairs that reacted in the laboratory were left out, though some are allowed here, such as Ti on MgO. The angle was not scored, and the height and the barrier are unchecked. Three pairs that were found later, on Y₂O₃ and BaTiO₃, were missed by 0.4 to 0.6 J/m², and leave those figures nearly as they are. Only 16 of the listed crystals were compared, so the rest are unchecked, as are films of Sb, Bi and compounds.", "properties": {"work of adhesion": {"bar": "missed, with an error in a change of 0.73 J/m² where at most 0.45 was allowed, and 73% of signs right where 80% were needed", "least_change_taken_as_resolved": "0.8 J/m²"}}, "failed": {"a work of adhesion's change between two substrates": "an error in a change of 0.68 J/m², against a bar of 0.45 and 0.60 for predicting no change"}}, "warnings": ["This face's ending names its highest atoms, or an ionic crystal's highest cation, which needn't make up its whole outer plane."], "caution": "Some of these results are doubtful; see the notes after them.", "work_of_adhesion_J_per_m2": 2.25, "work_to_part_J_per_m2": 2.25, "work_to_part_before_sides_relax_J_per_m2": 2.75, "work_to_part_by_PET_MAD_J_per_m2": 1.74, "given_back_as_sides_relax_J_per_m2": {"film": 0.08, "ceramic": 0.42}, "contact_angle_degrees": 106, "metal_surface_energy_J_per_m2": 3.08, "ceramic_surface_energy_mean_of_both_faces_J_per_m2": 1.57, "first_layer_above_highest_ceramic_atom_angstrom": 1.96, "first_layer_to_nearest_ceramic_atom": {"Rh–Ca": {"least_angstrom": 4.22, "mean_angstrom": 4.69, "film_atoms": 9, "film_atoms_near_the_least": 3, "near_means_within_angstrom": 0.35}, "Rh–O": {"least_angstrom": 2.06, "mean_angstrom": 2.6, "film_atoms": 9, "film_atoms_near_the_least": 4, "near_means_within_angstrom": 0.35}, "Rh–Sn": {"least_angstrom": 2.64, "mean_angstrom": 2.91, "film_atoms": 9, "film_atoms_near_the_least": 6, "near_means_within_angstrom": 0.35}}, "in_the_top_angstrom_of_a_cell_of_the_bare_face": "4 O and 2 Sn", "area_angstrom2": 62.3, "film_principal_strains": [-0.0021, -0.0325], "angle_as_laid_between_film_shortest_in_plane_bond_and_face_shortest_repeat_degrees": 45.9, "k_mesh": [3, 3, 1], "electron_barrier_with_HSE06_edges_eV": 1.73, "ceramic_HSE06_gap_on_its_mesh_eV": 4.28, "barrier_range_over_the_middle_atoms_eV": 0.14, "barrier_definition": "The bulk's HSE06 conduction edge, lined up on the electrostatic potential at the slab's middle atoms, less the slab's r²SCAN+rVV10 Fermi level. The range is the span of those atoms' line-ups. That span is between single sites of a thin, relaxed slab, and isn't the mean's error. In 173 test designs the innermost atoms alone moved the mean by at most about 0.25 eV.", "bulk_HSE06_and_r2SCAN_edges_seconds_on_16_CPUs": 194, "crystals": ["CaSnO₃ is indexed in Pnma, with a = 5.670 Å, b = 7.870 Å, c = 5.498 Å, as DFT relaxed it. It started from the Crystallography Open Database's entry 9015404, which PET-MAD relaxed first."], "structure_relaxed_by_PET_MAD": {"cell_angstrom": [[5.498, 5.67, 0.0], [-5.498, 5.67, 0.0], [0.0, 0.0, 33.074]], "elements": ["Ca", "Ca", "Ca", "Ca", "O", "O", "O", "O", "O", "O", "O", "O", "Sn", "Sn", "Sn", "Sn", "O", "O", "O", "O", "Ca", "Ca", "Ca", "Ca", "O", "O", "O", "O", "O", "O", "O", "O", "Sn", "Sn", "Sn", "Sn", "O", "O", "O", "O", "Ca", "Ca", "Ca", "Ca", "O", "O", "O", "O", "O", "O", "O", "O", "Sn", "Sn", "Sn", "Sn", "O", "O", "O", "O", "Ca", "Ca", "Ca", "Ca", "O", "O", "O", "O", "O", "O", "O", "O", "Sn", "Sn", "Sn", "Sn", "O", "O", "O", "O", "Rh", "Rh", "Rh", "Rh", "Rh", "Rh", "Rh", "Rh", "Rh", "Rh", "Rh", "Rh", "Rh", "Rh", "Rh", "Rh", "Rh", "Rh", "Rh", "Rh", "Rh", "Rh", "Rh", "Rh", "Rh", "Rh", "Rh", "Rh", "Rh", "Rh", "Rh", "Rh", "Rh", "Rh", "Rh", "Rh"], "positions_angstrom": [[-2.626, 6.03, 5.681], [2.871, 6.03, 5.681], [-0.128, 3.195, 5.681], [-0.128, 8.865, 5.681], [-2.274, 8.276, 5.5], [-2.274, 2.606, 5.5], [5.018, 5.441, 5.5], [-0.48, 5.441, 5.5], [1.713, 4.588, 7.066], [-3.784, 4.588, 7.066], [1.03, 1.754, 7.066], [1.03, 7.424, 7.066], [2.73, 2.85, 7.451], [2.73, 8.521, 7.451], [0.014, 0.015, 7.451], [0.014, 5.686, 7.451], [-1.702, 6.779, 7.883], [3.796, 6.779, 7.883], [-1.052, 9.614, 7.883], [-1.052, 3.944, 7.883], [2.822, 5.36, 9.44], [-2.675, 5.36, 9.44], [-0.076, 8.195, 9.439], [-0.076, 2.525, 9.439], [2.181, 3.057, 9.436], [2.181, 8.728, 9.436], [-4.932, 5.892, 9.436], [0.565, 5.892, 9.436], [-1.081, 9.64, 10.986], [-1.081, 3.97, 10.986], [-1.669, 6.805, 10.986], [3.829, 6.805, 10.986], [-5.497, 5.67, 11.4], [0.001, 5.67, 11.4], [2.747, 2.834, 11.4], [2.747, 8.505, 11.4], [1.084, 1.697, 11.836], [1.084, 7.367, 11.836], [1.665, 4.532, 11.836], [-3.832, 4.532, 11.836], [-2.81, 5.967, 13.381], [2.673, 5.974, 13.372], [0.063, 3.133, 13.377], [0.08, 8.809, 13.385], [-2.18, 8.294, 13.375], [-2.197, 2.623, 13.392], [4.936, 5.465, 13.384], [-0.548, 5.458, 13.384], [1.682, 4.545, 14.954], [-3.816, 4.546, 14.97], [1.082, 1.707, 14.94], [1.082, 7.383, 14.97], [2.759, 2.836, 15.344], [-2.746, 2.836, 15.383], [-0.001, 0.009, 15.357], [0.013, 5.665, 15.364], [-1.653, 6.803, 15.745], [3.839, 6.82, 15.819], [-1.069, 9.645, 15.753], [-1.075, 3.968, 15.766], [2.816, 5.352, 17.344], [-2.661, 5.385, 17.286], [-0.076, 8.19, 17.281], [-0.042, 2.556, 17.324], [2.225, 3.013, 17.331], [2.152, 8.734, 17.406], [-4.92, 5.895, 17.347], [0.58, 5.882, 17.368], [-1.084, 9.672, 18.764], [-1.168, 4.06, 18.699], [-1.564, 6.861, 18.739], [3.828, 6.846, 18.878], [-5.517, 5.654, 19.272], [-0.022, 5.621, 19.329], [2.818, 2.774, 19.295], [2.781, 8.543, 19.352], [0.921, 1.902, 19.558], [1.053, 7.434, 19.818], [1.821, 4.627, 19.542], [-3.756, 4.732, 19.797], [0.457, 13.729, 21.543], [1.391, 10.957, 21.806], [-2.196, 14.607, 21.909], [-1.387, 11.878, 21.502], [-0.577, 9.183, 21.83], [-4.057, 12.737, 21.819], [2.21, 15.759, 21.563], [3.123, 12.981, 21.821], [-0.41, 16.541, 21.899], [-0.395, 14.682, 23.777], [1.357, 12.798, 23.745], [3.216, 10.931, 23.738], [-2.303, 12.849, 23.805], [-0.49, 10.965, 23.717], [1.354, 9.056, 23.716], [-4.113, 10.974, 23.798], [-2.33, 9.078, 23.751], [-0.481, 7.184, 23.702], [-0.462, 12.835, 25.68], [1.37, 10.945, 25.68], [-2.295, 14.725, 25.68], [-2.295, 10.945, 25.68], [-0.462, 9.055, 25.68], [-4.127, 12.835, 25.68], [1.37, 14.725, 25.68], [3.203, 12.835, 25.68], [-0.462, 16.615, 25.68], [-0.462, 14.725, 27.574], [1.37, 12.835, 27.574], [3.203, 10.945, 27.574], [-2.295, 12.835, 27.574], [-0.462, 10.945, 27.574], [1.37, 9.055, 27.574], [-4.127, 10.945, 27.574], [-2.295, 9.055, 27.574], [-0.462, 7.165, 27.574]]}, "structure_relaxed_by_DFT": {"cell_angstrom": [[5.498, 5.67, 0.0], [-5.498, 5.67, 0.0], [0.0, 0.0, 33.074]], "elements": ["Ca", "Ca", "Ca", "Ca", "O", "O", "O", "O", "O", "O", "O", "O", "Sn", "Sn", "Sn", "Sn", "O", "O", "O", "O", "Ca", "Ca", "Ca", "Ca", "O", "O", "O", "O", "O", "O", "O", "O", "Sn", "Sn", "Sn", "Sn", "O", "O", "O", "O", "Ca", "Ca", "Ca", "Ca", "O", "O", "O", "O", "O", "O", "O", "O", "Sn", "Sn", "Sn", "Sn", "O", "O", "O", "O", "Ca", "Ca", "Ca", "Ca", "O", "O", "O", "O", "O", "O", "O", "O", "Sn", "Sn", "Sn", "Sn", "O", "O", "O", "O", "Rh", "Rh", "Rh", "Rh", "Rh", "Rh", "Rh", "Rh", "Rh", "Rh", "Rh", "Rh", "Rh", "Rh", "Rh", "Rh", "Rh", "Rh", "Rh", "Rh", "Rh", "Rh", "Rh", "Rh", "Rh", "Rh", "Rh", "Rh", "Rh", "Rh", "Rh", "Rh", "Rh", "Rh", "Rh", "Rh"], "positions_angstrom": [[-2.626, 6.03, 5.681], [2.871, 6.03, 5.681], [-0.128, 3.195, 5.681], [-0.128, 8.865, 5.681], [-2.274, 8.276, 5.5], [-2.274, 2.606, 5.5], [5.018, 5.441, 5.5], [-0.48, 5.441, 5.5], [1.713, 4.588, 7.066], [-3.784, 4.588, 7.066], [1.03, 1.754, 7.066], [1.03, 7.424, 7.066], [2.73, 2.85, 7.451], [2.73, 8.521, 7.451], [0.014, 0.015, 7.451], [0.014, 5.686, 7.451], [-1.702, 6.779, 7.883], [3.796, 6.779, 7.883], [-1.052, 9.614, 7.883], [-1.052, 3.944, 7.883], [2.822, 5.36, 9.44], [-2.675, 5.36, 9.44], [-0.076, 8.195, 9.439], [-0.076, 2.525, 9.439], [2.181, 3.057, 9.436], [2.181, 8.728, 9.436], [-4.932, 5.892, 9.436], [0.565, 5.892, 9.436], [-1.081, 9.64, 10.986], [-1.081, 3.97, 10.986], [-1.669, 6.805, 10.986], [3.829, 6.805, 10.986], [-5.497, 5.67, 11.4], [0.001, 5.67, 11.4], [2.747, 2.834, 11.4], [2.747, 8.505, 11.4], [1.084, 1.697, 11.836], [1.084, 7.367, 11.836], [1.665, 4.532, 11.836], [-3.832, 4.532, 11.836], [-2.809, 5.972, 13.374], [2.668, 5.974, 13.351], [0.071, 3.138, 13.366], [0.083, 8.812, 13.375], [-2.172, 8.286, 13.364], [-2.186, 2.605, 13.383], [4.927, 5.459, 13.375], [-0.551, 5.45, 13.371], [1.684, 4.531, 14.915], [-3.814, 4.536, 14.947], [1.088, 1.698, 14.915], [1.092, 7.369, 14.934], [2.767, 2.833, 15.325], [-2.741, 2.823, 15.361], [-0.001, 0.004, 15.335], [0.022, 5.658, 15.339], [-1.648, 6.795, 15.715], [3.853, 6.82, 15.843], [-1.06, 9.636, 15.737], [-1.071, 3.96, 15.736], [2.828, 5.336, 17.357], [-2.648, 5.364, 17.245], [-0.075, 8.162, 17.261], [-0.02, 2.56, 17.288], [2.234, 3.014, 17.296], [2.162, 8.704, 17.359], [-4.912, 5.903, 17.303], [0.588, 5.862, 17.322], [-1.059, 9.652, 18.745], [-1.163, 4.028, 18.652], [-1.572, 6.845, 18.678], [3.798, 6.768, 19.024], [-5.478, 5.623, 19.225], [-0.032, 5.606, 19.294], [2.824, 2.754, 19.274], [2.775, 8.543, 19.318], [0.917, 1.876, 19.512], [1.04, 7.445, 19.726], [1.816, 4.608, 19.473], [-3.717, 4.724, 19.716], [0.471, 13.716, 21.474], [1.364, 10.974, 21.721], [-2.209, 14.636, 21.887], [-1.46, 11.986, 21.383], [-0.6, 9.19, 21.781], [-4.088, 12.763, 21.732], [2.203, 15.774, 21.486], [3.101, 12.982, 21.802], [-0.413, 16.567, 21.877], [-0.407, 14.698, 23.701], [1.336, 12.812, 23.689], [3.205, 10.959, 23.646], [-2.308, 12.853, 23.731], [-0.513, 10.989, 23.641], [1.337, 9.076, 23.636], [-4.126, 10.988, 23.74], [-2.335, 9.1, 23.695], [-0.485, 7.202, 23.632], [-0.474, 12.85, 25.599], [1.358, 10.96, 25.599], [-2.307, 14.74, 25.599], [-2.307, 10.96, 25.599], [-0.474, 9.07, 25.599], [-4.14, 12.85, 25.599], [1.358, 14.74, 25.599], [3.191, 12.85, 25.599], [-0.474, 16.63, 25.599], [-0.474, 14.74, 27.493], [1.358, 12.85, 27.493], [3.191, 10.96, 27.493], [-2.307, 12.85, 27.493], [-0.474, 10.96, 27.493], [1.358, 9.07, 27.493], [-4.14, 10.96, 27.493], [-2.307, 9.07, 27.493], [-0.474, 7.18, 27.493]]}, "notes_on_the_results": {"warnings": ["The first layer's atoms have moved sideways against one another by 0.6 Å in rms, so that layer has turned or rearranged under the rest of the film, and the results are for that structure. In PET-MAD this placing takes 1.74 J/m² to part, against a median of 1.74 for all 16."]}, "run_times": ["search of a film's placings with PET-MAD (116 atoms): 142 s on 16 vCPUs (AMD EPYC).", "r²SCAN+rVV10 relaxation of a slab, 5 runs (36 to 116 atoms): 28 to 265 s each on 16 vCPUs (AMD EPYC).", "r²SCAN+rVV10 levels of a slab (116 atoms): 100 s on 16 vCPUs (AMD EPYC)."]}